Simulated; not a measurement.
{"material": "amorphous Zr₆₀Hf₂₅Al₁₅ oxide", "nominal_atomic_percent": {"Al": 5.13, "Hf": 8.55, "O": 65.81, "Zr": 20.51}, "how_its_cells_were_made": "The learned potential PET-MAD-S 1.6 cooled 6 melts of about 99 atoms (starting temperature 4100 to 4400 K) at 91 to 97 K/ps, with its pressure corrected to DFT's, to 45% of their starting temperature, and then to 300 K in a few ps. VASP, in r²SCAN+rVV10 without spin, then relaxed each glass's atoms and volume at 0 K. Springs kept the hot anions from pairing. So fast a quench leaves more disorder than a real glass has, and the composition may really crystallise or unmix.", "cell": "Number 1 of 6. One cell's values scatter about the glass's.", "atoms_in_the_cell": {"Al": 6, "Hf": 8, "O": 65, "Zr": 20}, "structure": {"method": "A learned potential's quench, last relaxed in r²SCAN+rVV10 by our DFT code.", "cubic_cell_side_angstrom": 10.664, "positions_angstrom": {"Al": [[7.51, 5.52, 1.67], [5.12, 7.57, 6.7], [5.0, 4.18, 9.03], [2.0, 10.6, 3.92], [6.65, 5.2, 4.38], [0.93, 6.41, 0.23]], "Hf": [[10.33, 0.06, 8.76], [3.99, 2.85, 3.94], [4.39, 0.05, 6.02], [10.03, 4.0, 10.2], [2.94, 7.74, 3.89], [7.68, 2.02, 8.49], [2.87, 5.35, 6.66], [9.01, 8.4, 1.56]], "O": [[6.35, 5.22, 8.6], [3.18, 5.9, 2.66], [6.32, 0.79, 6.58], [10.58, 5.88, 9.6], [1.21, 8.92, 3.72], [6.54, 6.53, 5.78], [0.31, 7.85, 1.06], [9.06, 7.79, 3.64], [7.78, 1.75, 1.78], [9.93, 5.31, 2.91], [3.19, 8.53, 1.91], [5.23, 1.26, 4.37], [3.84, 1.08, 7.77], [8.99, 9.69, 0.03], [2.68, 4.08, 4.95], [10.36, 8.03, 5.91], [4.18, 6.56, 7.96], [7.08, 3.22, 6.97], [1.08, 4.9, 1.05], [8.85, 0.82, 7.43], [5.79, 9.06, 5.81], [1.42, 3.75, 7.14], [0.69, 0.34, 0.05], [3.81, 6.84, 5.51], [3.86, 9.13, 7.3], [7.14, 4.04, 2.86], [9.73, 10.11, 2.55], [0.11, 3.56, 4.37], [9.92, 5.66, 6.72], [6.88, 6.42, 3.11], [8.08, 6.88, 0.62], [0.51, 0.57, 4.78], [0.95, 8.91, 9.01], [6.05, 5.14, 0.69], [2.51, 7.1, 10.5], [8.26, 4.77, 5.04], [5.02, 8.24, 3.42], [6.29, 8.21, 8.14], [9.22, 1.66, 9.84], [9.24, 9.15, 8.02], [2.15, 0.3, 2.14], [1.04, 2.92, 9.9], [8.13, 9.61, 5.28], [8.84, 3.84, 8.62], [4.69, 3.04, 2.09], [8.41, 6.72, 8.41], [7.12, 9.09, 2.27], [8.55, 1.95, 4.38], [3.29, 1.82, 10.26], [6.68, 0.22, 8.99], [3.79, 4.63, 10.23], [3.32, 9.67, 4.66], [1.66, 6.73, 7.54], [8.52, 4.19, 0.87], [1.31, 6.3, 4.47], [3.45, 9.62, 10.1], [2.26, 2.95, 2.72], [3.88, 3.85, 7.71], [5.91, 2.7, 9.68], [10.45, 2.44, 1.65], [5.31, 7.66, 0.27], [5.51, 3.9, 4.83], [0.98, 1.16, 7.63], [2.82, 1.43, 5.01], [5.37, 0.41, 0.89]], "Zr": [[1.78, 9.32, 0.7], [9.31, 0.75, 1.07], [9.96, 6.26, 4.78], [4.09, 6.01, 0.86], [7.4, 9.77, 7.24], [10.03, 9.56, 4.55], [6.88, 8.24, 4.18], [1.4, 4.76, 3.08], [10.32, 7.35, 7.9], [6.79, 6.88, 9.59], [2.4, 2.47, 8.45], [4.75, 0.51, 9.62], [1.8, 2.01, 1.0], [6.83, 2.21, 5.22], [5.16, 9.2, 1.6], [2.88, 8.05, 8.59], [6.31, 2.94, 1.12], [9.1, 3.34, 3.03], [7.99, 5.09, 7.16], [1.11, 2.42, 5.62]]}}, "density": {"method": "The volume that VASP's r²SCAN+rVV10 gave after the learned potential's quench.", "known_error": "It was 4% from the measured density (root mean square) in 45 oxide glasses and dense films.", "g_per_cm3": 6.1}, "thermal_conductivity": {"method": "Calculated by the harmonic theory of Allen and Feldman, in r²SCAN+rVV10 without spin, by our plane-wave PAW DFT code. That relaxed the cell's atoms again at its volume, to 0.003 eV/Å, and found its force constants by perturbation theory, at 500 eV and Γ. They were interpolated to 4×4×4 wavevectors, with the long-ranged forces of the Born charges. A mode's diffusivity sums its couplings to the others by the heat flux, and we gave that sum's delta function a Gaussian's standard deviation of 1.2 meV, which is four spacings of the lower half of the modes. The modes have Bose–Einstein statistics, and the structure is frozen at every temperature. Anharmonicity, the long free paths of sound waves, any electrons' heat and a film's interfaces are left out.", "known_error": "It usually reads low, and it failed its check on films. For about 55 bulk oxide glasses at room temperature, it gave a median 0.8 of the measured value, and 0.65 to 1.1 for eight in ten. About a quarter of those were measured as diffusivities, which we multiplied by our own heat capacities. For 19 oxide and nitride films the median was 0.8 too, but that range was 0.5 to 1.6, and it predicted the changes between one laboratory's films no better than assuming none. In–Zn and In–Ga–Zn oxides read 0.45 to 0.75, and no oxide of Hf or Zr could be checked. Other temperatures are nearly unchecked, and the cold values can be much lower still, as Si₃N₄'s was at 100 K.", "at_300_k_w_per_m_k": 0.956, "along_x_y_and_z_at_300_k_w_per_m_k": [0.969, 0.962, 0.938], "by_temperature_w_per_m_k": {"100 K": 0.451, "150 K": 0.64, "200 K": 0.781, "250 K": 0.883, "300 K": 0.956, "400 K": 1.05, "500 K": 1.1, "600 K": 1.13}}, "dielectric_response": {"method": "Perturbation theory in r²SCAN+rVV10 by our DFT code, on a shifted 2×2×2 mesh, with the ions' part from the harmonic modes at Γ. One soft mode can dominate that part in a cell.", "known_error": "These weren't themselves checked against measurements. In 356 oxide cells both constants were a median 2% above those of a method in VASP, whose static constant erred by about 25% against measured oxides. That one was 1.6 to 1.8 times too high for five of nine films with much La or Zr, and only 0.4 to 0.6 of the four highest measured constants, those of Nb₂O₅, SrTa₂O₆, LaLuO₃ and a bismuth borate.", "electronic_dielectric_constant": 4.31, "static_dielectric_constant": 20.9, "mean_born_charges_e": {"Al": 2.97, "Hf": 5.09, "O": -2.45, "Zr": 5.02}}, "run_times": ["r²SCAN+rVV10 relaxation, perturbation theory with a field and Allen–Feldman sums in our DFT code (99 atoms): 618 s on 16 vCPUs (AMD EPYC)."]}